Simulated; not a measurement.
{"formula": "Rb4OsO4", "space_group": "I4/m", "property": "relaxed structure and formation energy", "method": {"name": "r²SCAN", "program": "dft", "known_error": "On oxides and halides in our tests, it missed measured formation enthalpies by 0.07 eV per atom and volumes by 1% on average. Its competing phases and elements may have used any of our builds. Put on one zero, their energies agreed within 0.13 meV per atom in nine of ten, but about one magnetic run in fifty ended in another state."}, "notes": ["A learned potential took the relaxation's first steps, and DFT finished it. No distortion of lower symmetry was looked for, except any that an order of spins or orbitals brings, so the crystal may be unstable against one.", "The values with spin–orbit coupling rest on a further run, with no atom moved and the spins started along c. All the others leave it out.", "The hull is built from a list of measured and predicted phases of these elements, in the same method. Most of those were relaxed by a learned potential and then loosely by DFT, which in a few left the potential's cell as it was.", "In our tests the cohesive energies of 22 transition metals missed by 0.4 eV per atom on average, and a compound carries its elements' errors in proportion.", "The formation energy is relative to bcc Rb, hcp Os and O₂ molecules.", "Our list of phases has no other structure of this formula, so none was compared.", "Its gap is called direct or indirect in the zone of the magnetic cell, which is twice as large as the crystal's primitive cell and folds its bands.", "With spin–orbit coupling a gap in r²SCAN is usually too narrow, so it needn't be nearer the real one than the gap without.", "The magnetic orders were compared without spin–orbit coupling, which is strong on Os, and can change which is lowest.", "r²SCAN can choose the wrong magnetic order, or give one to a crystal that really has none."], "caution": "Some of these results are doubtful; see the notes after them.", "values": {"formation_energy_eV_per_atom": -1.415, "energy_above_hull_meV_per_atom": 0, "cohesive_energy_eV_per_atom": 3.91, "band_gap_eV": 1.06, "gap_is_direct": false, "least_direct_gap_eV": 1.08, "density_g_per_cm3": 5.29, "volume_Å3_per_atom": 20.8, "magnetic_order": "antiferromagnetic", "kind_of_order_is_decided_in_this_method": true, "net_moment_μB_per_formula_unit": 0.0, "formation_energy_with_spin_orbit_eV_per_atom": -1.412, "band_gap_with_spin_orbit_eV": 0.89, "dimensions_of_bonding": 3, "is_polar": false, "nearest_neighbours_Å": {"Os–O": 1.9, "Rb–O": 2.7}, "neighbours": {"Rb": "5 O at 2.70 to 3.20 Å", "Os": "4 O at 1.90 Å [OsO₄ square]", "O": "1 Os at 1.90 Å and 5 Rb at 2.70 to 3.20 Å"}, "shortest_distances_of_other_pairs_Å": {"Rb–Rb": 3.53, "Rb–Os": 3.71}, "lowest_mixture_of_other_formulas": [{"formula": "Rb4OsO5", "space_group": "P-1", "share_of_atoms": 0.741, "formation_energy_eV_per_atom": -1.523, "structure_is_by_analogy": true}, {"formula": "Rb2O", "space_group": "Fm-3m", "share_of_atoms": 0.222, "formation_energy_eV_per_atom": -1.059, "structure_is_from": "the Materials Project"}, {"formula": "Os", "share_of_atoms": 0.037}], "energy_above_that_mixture_meV_per_atom": -52}, "structure": {"cell": {"a": 8.12, "c": 5.68}, "sites": [["Rb", "8h", 0.2067, 0.4071, 0], ["Os", "2a", 0, 0, 0], ["O", "8h", 0.0709, 0.777, 0]], "relaxed_in": "r²SCAN", "before_relaxation": {"source": "a calculated one from the Alexandria database", "space_group": "I4/m", "cell": {"a": 8.318, "c": 5.746}, "sites": [["Rb", "8h", 0.2084, 0.3981, 0], ["Os", "2a", 0, 0, 0], ["O", "8h", 0.0675, 0.7789, 0]]}}, "notes_on_the_results": {"notes": ["The relaxed crystal is itself among the listed phases, one from Alexandria.", "Without a U, the gap in r²SCAN of a compound with moments on an open d shell can be several times too narrow."]}, "run_times": {"relaxation_and_ground_state": ["The learned potential PET-MAD, first guess at the structure, which DFT may not use (9 atoms): 12 s on 4 vCPUs (AMD EPYC).", "r²SCAN single point, 6 runs: from 10 s (9 atoms, 45 k-points, spin-polarised) to 29 s (18 atoms, 48 k-points, spin-polarised, light settings) on 4 vCPUs (Intel Xeon), summing to 2.0 min.", "r²SCAN single point, 3 runs (18 atoms, spin-polarised): from 9 s (48 k-points, light settings) to 27 s (128 k-points) on 16 vCPUs (Intel Xeon), summing to 54 s.", "r²SCAN relaxation (9 atoms, 96 k-points, spin-polarised, 6 steps): 7 s on 16 vCPUs (Intel Xeon).", "r²SCAN single point with band energies, 4 runs (18 atoms, spin-polarised): from 14 s (18 k-points, bands at 13 k-points) to 2.2 min (128 k-points, bands at 113 k-points) on 16 vCPUs (Intel Xeon), summing to 4.4 min.", "r²SCAN+SOC single point with band energies, 2 runs (18 atoms, 18 k-points): 40 s (with a search for the band edges over many further k-points) and 50 s (bands at 13 k-points) on 16 vCPUs (Intel Xeon).", "Together these used 2.0 vCPU-hours."]}}